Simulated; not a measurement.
{"formula": "CuSn2TeS3", "space_group": "R-3m", "property": "Mössbauer parameters", "of": {"nucleus": "119Sn"}, "method": {"name": "r²SCAN+rVV10", "program": "dft", "known_error": "In our tests its isomer shifts missed 27 measured ones by 0.12 mm/s on average, and its splittings were typically a quarter off, and too large for tin(II)."}, "notes": ["The parameters are for atoms at rest. Velocities are for the γ ray of 23.87 keV. The splitting has the sign of eQVzz, for the excited level's tabulated quadrupole moment Q of −132 mb (Stone, IAEA, INDC(NDS)-0833, 2021). A site's number counts its element's sites in the structure's order.", "The isomer shift is against CaSnO₃ or SnO₂, from the density at the nucleus by a straight line that is fitted to the measured shifts of 27 sites. How well it ranks similar crystals hasn't been tested.", "Spin–orbit coupling is left out, which can move the gradients at and beside Sn and Te. In our tests it moved some heavy elements' by next to nothing, and Bi's in Bi₂Se₃ by over half.", "The remaining notes are on the crystal's structure and ground state.", "r²SCAN+rVV10 puts Cu's and Ag's filled d levels too high, so such a compound's gap is typically 0.6 to 1.1 eV too narrow, and can close."], "structure": {"cell": {"a": 7.6, "c": 20.233}, "sites": [["Cu", "6c", 0, 0, 0.4336], ["Sn", "3a", 0, 0, 0], ["Sn", "9d", 0.5, 0, 0.5], ["Te", "6c", 0, 0, 0.2602], ["S", "18h", 0.1628, 0.8372, 0.0962]], "relaxed_in": "r²SCAN+rVV10", "starting_structure": "a calculated one from the Alexandria database"}, "values": {"sites": {"Sn1": {"isomer_shift_mm_per_s": 4.08, "quadrupole_splitting_mm_per_s": 0.33, "Vzz_1e21_V_per_m2": -4.03, "asymmetry": 0, "Vzz_axis": "along c"}, "Sn2": {"isomer_shift_mm_per_s": 1.46, "quadrupole_splitting_mm_per_s": 0.26, "Vzz_1e21_V_per_m2": -3.17, "asymmetry": 0.13, "Vzz_axis": "towards a neighbouring Te"}}, "mean_isomer_shift_mm_per_s": 2.11}, "ground_state": {"method": "r²SCAN+rVV10", "program": "dft", "energy_above_hull_meV_per_atom": 51, "magnetic_order": "none"}, "notes_on_the_results": {"notes": ["By Löwdin's projections, Sn1's valence shell holds 1.94 s and 1.57 p electrons, of which the p orbital along the axis of Vzz holds 0.55 electrons, and the two across it 0.51 each on average; Sn2's valence shell holds 1.28 s and 2.08 p electrons, of which the p orbital along the axis of Vzz holds 0.76 electrons, and the two across it 0.66 each on average. These counts move charge from anions to cations, so they compare only between sites with like neighbours, and to about 0.03 electron. In our tests an imbalance of under 0.2 electron followed the gradient poorly. In a few test crystals an s electron was worth about +3.6 mm/s of shift, and a p electron −0.4."]}, "run_times": {"this_property": ["r²SCAN+rVV10 single point with electric field gradients (14 atoms, 5×5×5 k-mesh): 24 s on 4 vCPUs (AMD EPYC).", "r²SCAN+rVV10 single point (14 atoms, 5×5×5 k-mesh): 33 s on 4 vCPUs (AMD EPYC).", "Together these used 3.8 vCPU-minutes."]}}